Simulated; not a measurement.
{"formula": "BaGeP2", "space_group": "C2/c", "property": "orbital make-up of the electronic states", "method": {"name": "r²SCAN+rVV10, with Löwdin's projections of the states", "program": "our DFT code", "known_error": "In our tests on 61 crystals, our DFT code and VASP agreed within 0.05 eV on a centre and 1 point on a share nine times in ten, but another choice of orbitals often changes a share by 10 to 60% of itself, and typically moves a centre by 0.1 eV, or by 0.3 for an early metal's d and 0.7 for a metal's p."}, "notes": ["Our DFT code projects the states on free atoms' orbitals, made orthogonal by Löwdin's method, and our own script averages over energy, so counts and shares are approximate.", "A shell's centre is the mean energy of the middle 80% of its filled states, over all its element's atoms, and its marks are the means around their 10% and 90% points. Its count includes its share of the bonds, so a formally empty shell has one too.", "Energies are from the valence-band top, and states are counted down to −17 eV. A shell may have gaps between its marks, so its centre is a mean and needn't be a level. Weight in a distant band can pull a mark far out, and the centre too.", "The shares of the highest filled and the lowest empty state are means over any states that are degenerate with them. Those within 0.3 eV can differ, since a flatter band nearby can outweigh that state.", "The rest of the states lies in shells that aren't named, such as most elements' outer s, or in no orbital, as between the atoms. Most metals' empty p shells aren't projected on, so their neighbours' counts and shares take in part of that weight.", "The empty d shell of Ba is projected on for the shares, and not for the counts.", "The d shell of Ba is wide enough to take in part of the neighbours' states, so its weight in the filled states can be too high.", "These states are calculated without spin–orbit coupling, which would split Ba 5p."], "caution": "The crystal's structure or ground state is in some doubt; see the notes after the results.", "structure": {"cell": {"a": 10.617, "b": 10.615, "c": 14.821, "beta": 100.19}, "sites": [["Ba", "8f", 0.0357, 0.1866, 0.3958], ["Ba", "8f", 0.2162, 0.4366, 0.1128], ["Ge", "8f", 0.1032, 0.1885, 0.6644], ["Ge", "8f", 0.1455, 0.4375, 0.8343], ["P", "4e", 0, 0.4253, 0.25], ["P", "4e", 0, 0.948, 0.25], ["P", "8f", 0.0458, 0.3138, 0.9317], ["P", "8f", 0.2056, 0.0619, 0.5693], ["P", "8f", 0.2389, 0.187, 0.2506]], "relaxed_in": "r²SCAN+rVV10", "starting_structure": "a calculated one from the Alexandria database"}, "values": {"filled_shells": {"Ba 5p": {"electrons_per_atom": 6.0, "centre_eV": -13.2, "lower_mark_eV": -13.8, "upper_mark_eV": -12.2}, "Ge 4s": {"electrons_per_atom": 1.2, "centre_eV": -9.62, "lower_mark_eV": -12.8, "upper_mark_eV": -5.4}, "Ge 4p": {"electrons_per_atom": 2.5, "centre_eV": null, "lower_mark_eV": null, "upper_mark_eV": -2.0}, "P 3p": {"electrons_per_atom": 4.1, "centre_eV": -2.11, "lower_mark_eV": -6.1, "upper_mark_eV": -0.5}}, "shares_within_0.3_eV_of_the_valence_band_top_percent": {"P 3p": 89, "Ba 5d": 6, "Ge 4p": 1, "the rest": 4}, "shares_within_0.3_eV_of_the_conduction_band_bottom_percent": {"Ba 5d": 56, "P 3p": 14, "Ge 4p": 13, "Ge 4s": 4, "the rest": 13}, "shares_of_the_highest_filled_state_percent": {"P 3p": 92, "Ba 5d": 4, "Ge 4p": 1, "the rest": 3}, "shares_of_the_lowest_empty_state_percent": {"Ba 5d": 59, "Ge 4p": 17, "P 3p": 11, "the rest": 13}}, "ground_state": {"method": "r²SCAN+rVV10", "program": "our DFT code", "energy_above_hull_meV_per_atom": 25, "magnetic_order": "none"}, "notes_on_the_results": {"notes": ["Part of Ge 4p lies far down, among the s bands, which pull its lower mark down to −10.5 eV, and can pull its centre too, which comes out at −5.07 eV, so neither is given as a value.", "The highest energy at which Ba 5p holds most of the states is −12.62 eV, with no empty range between that and the next filled states.", "The remaining notes are on the crystal's structure and ground state.", "At its size, the gap in r²SCAN+rVV10 is typically 20 to 40% too narrow, by our tests, and can be under half the real one."]}, "run_times": {"this_property": ["Our DFT code, r²SCAN+rVV10 single point with density of states, 2 runs (32 atoms, 48 k-points, 256-point k-mesh for the density of states): 1.9 to 2.2 min each on 16 vCPUs (AMD EPYC).", "Of these, the runs added for the analysis of the shells (methods run: r²SCAN+rVV10) used 31 vCPU-minutes.", "Of these, the runs added for the analysis of the band edges (methods run: r²SCAN+rVV10) used 36 vCPU-minutes.", "A calculation may also rest on runs that weren't added for it."]}}